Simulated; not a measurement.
{"molecule": "TaH2Cl", "what": "The cross section and rate for the ionisation of chlorodihydridotantalum by electrons, with its polarisability, in the gas", "formula": "H2ClTa", "about": "Each species is calculated as one molecule in vacuum, in its lowest form found. Molecules are chosen to fill series, and some have never been made.", "series": ["The ions of MH2Cl, in the gas", "The ions of TaClX2, in the gas", "The ions of TaH2X, in the gas", "The ions of TaHₙCl, in the gas", "The ions of TaH₃₋ₙClₙ, in the gas", "The ions of TaH2Clₙ, in the gas"], "method": {"structure": "The lowest form found of the neutral, a triplet, from starts that the learned potential OrbMol-v2 proposed. It was relaxed in ωB97X-D3(BJ), in PySCF.", "cross_section": "The binary-encounter-Bethe (BEB) model of Kim and Rudd (Phys. Rev. A 50, 3954), a formula with no fitted constant, on the binding and kinetic energies of Hartree–Fock orbitals from PySCF 2.15.1. Those are in def2-TZVP. The level with the largest share (100%) of the orbital that ωB97X-D3(BJ)'s ion lacks is moved to ωB97M-V's vertical ionisation energy, as is any that lies above that, and the others keep Hartree–Fock's energies, which are often too deep. The rates depend strongly on those levels, so they're rougher than the peak. It's the total over all the ions that a collision gives, but leaves out excitation followed by autoionisation. Orbitals of like energies are listed together. Atoms beyond Ne have that basis uncontracted, and SBKJC core potentials, after Huo and Kim (Chem. Phys. Lett. 319, 576). Ionisation from those cores is left out.", "on_G₀W₀'s_levels": "The same sum, on ωB97X-D3(BJ)'s orbitals in that basis, with their binding energies from PySCF's G₀W₀ (density-fitted, by analytic continuation), and with no level moved. Each estimates a band of the photoelectron spectrum, without spin–orbit coupling, though beyond about 20 eV a real band often breaks up into satellites. Levels that DFT puts deeper than 40 eV only keep DFT's energies, and are marked so. A level's make-up is Löwdin's, in the free atoms' orbitals. Each spin has levels of its own, which only roughly stand for the ion's multiplets.", "dipole_and_polarisability": "ωB97M-V without its VV10 term, in PySCF, with all electrons in x2c-TZVPPall and diffuse functions. The polarisability is the electronic part alone, from the dipole in small static fields."}, "checks_against_measurements": ["On 1 measured peak cross section of a transition metal's compound, BEB on Hartree–Fock's levels is off by 0.30 Å² (2.0%), but that is too few to judge. BEB on G₀W₀'s levels is off by 9.7%.", "The rates, and the cross sections away from the peak, aren't checked.", "On 23 measured first photoelectron bands of transition metals' compounds (mostly closed shells), G₀W₀ is off by a mean of 0.25 eV (2.6%) and at most 0.7 eV, which passes the limit of 5% that was set beforehand. Their deeper levels aren't checked.", "On 16 measured polarisabilities (of hydrides, halides, three metallocenes and OsO4), ωB97M-V is off by a mean of 0.31 Å³ (3.6%), which passes the limit of 6% that was set beforehand, as do its trends. It had no case like this one, so this counts as unchecked."], "vertical_ionisation_energy_eV": {"ωB97M-V": 8.07, "PBE0-D3(BJ)": 8.09, "r²SCAN-D4": 8.08, "B2GP-PLYP-D3(BJ)": 7.98, "CCSD(T)": 8.02}, "Hartree–Fock_orbitals_[binding_eV,kinetic_eV,electrons]": [[9.6, 32.6, 1], [9.6, 39.6, 1, "moved to the ionisation energy"], [11.8, 20.1, 2], [12.5, 18.0, 2], [13.3, 22.3, 4], [14.8, 24.2, 2], [29.5, 15.8, 2], [48.0, 47.3, 2], [49.4, 46.2, 1], [51.1, 45.9, 3], [87.8, 36.1, 1], [89.5, 35.6, 1]], "BEB_cross_section_Å²": {"10 eV": 0.217, "12 eV": 0.578, "15 eV": 1.88, "20 eV": 4.3, "30 eV": 7.06, "50 eV": 8.84, "70 eV": 9.04, "100 eV": 8.57, "200 eV": 6.58, "500 eV": 3.78, "1000 eV": 2.27}, "its_peak": {"eV": 65, "Å²": 9.06}, "BEB_rate_coefficient_for_Maxwellian_electrons_m³_per_s": {"kT = 2 eV": {"value": 3.7e-16, "with_the_methods'_highest_and_lowest_ionisation_energies": [3.7e-16, 3.8e-16]}, "kT = 3 eV": {"value": 2.6e-15, "with_the_methods'_highest_and_lowest_ionisation_energies": [2.6e-15, 2.7e-15]}, "kT = 5 eV": {"value": 1.6e-14, "with_the_methods'_highest_and_lowest_ionisation_energies": [1.5e-14, 1.6e-14]}, "kT = 10 eV": {"value": 7.3e-14, "with_the_methods'_highest_and_lowest_ionisation_energies": [7.3e-14, 7.3e-14]}}, "on_G₀W₀'s_levels": {"G₀W₀_levels_[binding_eV,kinetic_eV,electrons,make-up]": [[7.9, 38.5, 1, "98% Ta 5d"], [8.5, 32.1, 1, "76% Ta 5d, 21% Ta 6s"], [11.1, 21.1, 2, "61% H 1s"], [11.7, 18.4, 1, "56% H 1s"], [12.0, 19.0, 1, "53% H 1s"], [12.7, 22.8, 4, "84% Cl 3p"], [14.0, 24.2, 2, "73% Cl 3p"], [25.1, 15.9, 2, "90% Cl 3s"], [44.3, 47.0, 2, "99% Ta 5p", "DFT's"], [45.8, 46.2, 4, "98% Ta 5p", "DFT's"], [79.8, 36.5, 2, "98% Ta 5s", "DFT's"]], "BEB_cross_section_Å²": {"8 eV": 0.00981, "10 eV": 0.375, "12 eV": 0.901, "15 eV": 2.57, "20 eV": 5.17, "30 eV": 8.09, "50 eV": 9.91, "70 eV": 10.0, "100 eV": 9.46, "200 eV": 7.19, "500 eV": 4.1, "1000 eV": 2.45}, "its_peak": {"eV": 62, "Å²": 10.1}, "BEB_rate_coefficient_for_Maxwellian_electrons_m³_per_s": {"kT = 2 eV": 5.4e-16, "kT = 3 eV": 3.6e-15, "kT = 5 eV": 1.9e-14, "kT = 10 eV": 8.6e-14}, "agreement": "Its first level, at 7.90 eV, is 2% below ωB97M-V's vertical ionisation energy without its spin–orbit shift. Its peak is 11% above that on Hartree–Fock's levels, and its rate at kT = 3 eV is 35% above theirs."}, "in_ωB97M-V": {"dipole_moment_D": 0.25, "mean_polarisability_Å³": 9.52}, "atoms_in_ωB97X-D3(BJ)_Å": "Ta 0.000 0.000 0.000; H 0.828 -0.975 -1.247; H 0.009 1.755 -0.333; Cl -0.974 -0.915 1.844", "run_times": ["ωB97X-D3(BJ) relaxations of a neutral species, with its vibrations, and its single points in four functionals and with spin–orbit coupling, and its ions at that structure, its Hartree–Fock orbitals and its dipole in small fields, in PySCF (4 atoms): 549 s on 4 vCPUs (AMD EPYC).", "ωB97X-D3(BJ) single points of a neutral and its cation, with the neutral's Hartree–Fock orbitals and G0W0 levels, in PySCF (4 atoms): 30 s on 4 vCPUs (Intel Xeon)."]}